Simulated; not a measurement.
{"formula": "Mn4FeRh5", "space_group": "P4/mmm", "property": "relaxed structure and formation energy", "method": {"name": "r²SCAN", "program": "dft", "known_error": "On magnetic metals in our tests, it missed measured formation enthalpies by 0.08 eV per atom and volumes by 2% on average. Its competing phases and elements may have used any of our builds. Put on one zero, their energies agreed within 0.13 meV per atom in nine of ten, but about one magnetic run in fifty ended in another state."}, "notes": ["A learned potential took the relaxation's first steps, and DFT finished it. No distortion of lower symmetry was looked for, except any that an order of spins or orbitals brings, so the crystal may be unstable against one.", "The hull is built from a list of measured and predicted phases of these elements, in the same method. Most of those were relaxed by a learned potential and then loosely by DFT, which in a few left the potential's cell as it was.", "In our tests the cohesive energies of 22 transition metals missed by 0.4 eV per atom on average, and a compound carries its elements' errors in proportion.", "The states at the Fermi level are averaged over about 0.1 eV.", "A label such as Mn1 counts that element's sites, in the structure's order.", "The formation energy is relative to antiferromagnetic δ-Mn (lower in r²SCAN than its usual form), ferromagnetic bcc Fe and fcc Rh.", "Our list of phases has no other structure of this formula, so none was compared.", "r²SCAN puts the magnetic metals Cr, Fe and Co too low in energy beside many of their compounds, so one that has been made can seem unstable, most of all where that element is among its competing phases. In our tests, the formation energies of CoSb, Co₂P, Zr₂Co, HfCo₂, FeGe, FeSi and Cr₃Si lay about 0.1 to 0.2 eV per atom above measured ones, but those of Pt's alloys with Cr or Fe (CrPt₃, FePt, FePt₃ and Fe₃Pt) lay about as far below.", "The calculation leaves out spin–orbit coupling, which is strong on Rh, and can change or remove the moments, and with them the order and any gap.", "r²SCAN can give a metal moments that are too large, or that the real one lacks, and can choose the wrong order.", "r²SCAN's large moments on Mn made several metals' volumes over 5% too large in our tests."], "structure": {"cell": {"a": 3.021, "c": 15.129}, "sites": [["Mn", "2g", 0, 0, 0.2005], ["Mn", "2g", 0, 0, 0.4], ["Fe", "1a", 0, 0, 0], ["Rh", "1d", 0.5, 0.5, 0.5], ["Rh", "2h", 0.5, 0.5, 0.0961], ["Rh", "2h", 0.5, 0.5, 0.3005]], "relaxed_in": "r²SCAN", "before_relaxation": {"source": "a guess, made by putting other elements into another crystal's structure, and relaxing or resizing it with learned potentials", "space_group": "P4/mmm", "cell": {"a": 3.021, "c": 15.153}, "sites": [["Mn", "2g", 0, 0, 0.199], ["Mn", "2g", 0, 0, 0.3995], ["Fe", "1a", 0, 0, 0], ["Rh", "1d", 0.5, 0.5, 0.5], ["Rh", "2h", 0.5, 0.5, 0.0957], ["Rh", "2h", 0.5, 0.5, 0.2984]]}}, "values": {"formation_energy_eV_per_atom": -0.395, "energy_above_hull_meV_per_atom": 6, "cohesive_energy_eV_per_atom": 4.87, "band_gap_eV": 0.0, "states_at_fermi_level_per_eV_per_atom": 0.63, "unenhanced_sommerfeld_coefficient_mJ_per_K2_per_mol_of_atoms": 1.49, "density_g_per_cm3": 9.51, "volume_Å3_per_atom": 13.8, "magnetic_order": "ferromagnetic", "kind_of_order_is_decided_in_this_method": true, "net_moment_μB_per_formula_unit": 21.6, "dimensions_of_bonding": 3, "is_polar": false, "nearest_neighbours_Å": {"Fe–Rh": 2.58, "Mn–Rh": 2.61}, "neighbours": {"Mn1": "8 Rh (4 at 2.62 and 4 at 2.66 Å), 5 Mn at 3.02 Å and 1 Fe at 3.03 Å", "Mn2": "8 Rh (4 at 2.61 and 4 at 2.62 Å) and 6 Mn (5 at 3.02 and 1 at 3.03 Å)", "Fe": "8 Rh at 2.58 Å, 4 Fe at 3.02 Å and 2 Mn at 3.03 Å", "Rh1": "8 Mn at 2.62 Å and 6 Rh at 3.02 Å", "Rh2": "4 Fe at 2.58 Å, 4 Mn at 2.66 Å and 6 Rh (1 at 2.91, 4 at 3.02 and 1 at 3.09 Å)", "Rh3": "8 Mn (4 at 2.61 and 4 at 2.62 Å) and 6 Rh (5 at 3.02 and 1 at 3.09 Å)"}, "lowest_mixture_of_other_formulas": [{"formula": "Mn5FeRh6", "space_group": "Immm", "share_of_atoms": 0.9, "formation_energy_eV_per_atom": -0.405, "structure_is_by_analogy": true}, {"formula": "MnFeRh2", "space_group": "P4/mmm", "share_of_atoms": 0.1, "formation_energy_eV_per_atom": -0.363, "structure_is_by_analogy": true}], "energy_above_that_mixture_meV_per_atom": 6}, "notes_on_the_results": {"notes": ["The relaxed crystal is itself among the listed phases, one built by analogy with a form of Mg₄FeRh₅."]}, "run_times": {"relaxation_and_ground_state": ["The learned potential PET-OMat, first guess at the structure, which DFT may not use (10 atoms): 6 s on 4 vCPUs (AMD EPYC).", "r²SCAN single point, 18 runs (spin-polarised): from 21 s (10 atoms, 64 k-points) to 77 s (20 atoms, 128 k-points, light settings) on 4 vCPUs (Intel Xeon), summing to 17 min.", "r²SCAN single point, 11 runs (spin-polarised): from 8 s (20 atoms, 128 k-points, light settings) to 34 s (40 atoms, 64 k-points, light settings) on 16 vCPUs, summing to 2.9 min.", "r²SCAN relaxation, 3 runs (spin-polarised): from 11 s (10 atoms, 288 k-points, 5 steps) to 50 s (20 atoms, 144 k-points, 5 steps) on 16 vCPUs, summing to 89 s.", "r²SCAN single point with band energies (10 atoms, 676 k-points, bands at 162 k-points, spin-polarised): 15 s on 16 vCPUs (AMD EPYC).", "Together these used 2.4 vCPU-hours."]}}